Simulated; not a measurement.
{"material": "amorphous SiO₂/largely crystalline HfO₂ with an oxide layer of Tl", "family": "dipole layers between amorphous silica and largely crystalline hafnia", "design": {"dopant": "Tl", "codopant": null, "share": 50}, "added_cations_1e14_per_cm2": {"Tl": 7.26}, "method": "Learned potentials made this structure. NEP89 quenched the two films, and PET-MAD relaxed them, and then, with every mass set to 25 u, melted the middle of the stack at 5000 K, held it at 3200 K for 4.5 ps, cooled it to 1400 K in 9 ps and then to 100 K, and relaxed it. r²SCAN at 500 eV (PAW, Γ point, dipole correction) then relaxed it for up to 12 steps, towards 0.12 eV/Å. Atoms tagged 0 stayed where the potentials put them, and those tagged 2 moved as one body. The undoped stacks' and crystalline oxides' values were calculated beforehand in the DFT code, with the same PAW files. A threshold shift is the vacuum step of a blank, which is the same stack with a layer of HfO₂, less this stack's.", "check_against_measurements": "This method missed its check: for six elements, differences between mean shifts were 0.32 V off, where 0.25 was allowed and predicting no change gives 0.44. That supports a large change's direction, and not its size. The other quantities are unchecked. No measured shift was compared for Tl.", "limits": "There is no silicon channel, gate metal or fixed charge, and the layer was put at the interface by hand. The potentials have no explicit long-range electrostatics. PET-MAD's energies favour large dipoles more than r²SCAN's do, so it probably exaggerates differences between layers. The slab's free faces can set its gap. The melt's height is fixed by an assumed volume for each oxide, which the added thickness mostly repeats.", "note": "This is one small glass. Its step scatters from glass to glass by 0.6 to 1.2 V, depending on the layer, so only the mean of many is a prediction. A state's shares are as the DFT code divides it among the atoms, and another division would give other shares.", "zero_of_the_shifts": "The blank only adds HfO₂ to HfO₂, which should shift nothing, yet its vacuum step lies 0.26 ± 0.05 V from that of the stack with no layer, for an unknown cause. So the zero of these shifts is unsure by about that much, and those from the blank were mostly more negative than the measured ones.", "threshold_shift_of_all_cells_V": {"mean": -1.111, "standard_error": 0.082, "cells": 122, "mean_from_the_stack_with_no_layer": -0.859}, "r2SCAN": {"vacuum_step_hafnia_less_silica_eV": 1.278, "slab_gap_eV": 3.082, "highest_filled_state_shares": {"Si": 0.0, "O": 0.74, "Hf": 0.04, "Tl": 0.22}, "lowest_empty_state_shares": {"Si": 0.03, "O": 0.37, "Hf": 0.04, "Tl": 0.56}, "threshold_shift_V": -3.42, "largest_force_left_eV_per_angstrom": 0.111, "dopants": {"Tl": {"effective_coordination_number": 3.72, "oxygen_bond_angstrom": 2.651, "share_of_its_oxygens_on_Si": 0.47, "share_of_its_oxygens_on_Hf": 0.63}}, "Si_O_Si_bridges": 44, "oxygens_on_one_Si": 8, "O_O_bonds": 0}, "structure_from_the_learned_potentials": {"cell_angstrom": [10.5, 10.5, 29.0], "elements": "Si Si O O O Si O Si Si O O Si O O Si O O O O O O Si O O Si Si Si Si O O O Si O O O O Si O Si O O O O O Si O O O Si O O Si O Si O O Si O O O Si O Si O O O O O Si O Si O Hf O Hf O O O O O O O O O Hf Hf Hf Hf O O O O O O O Hf Hf Hf O O O O O Hf Hf O O O O Hf O Hf O O O Hf O Hf Hf O Hf O O Hf O O O O Hf Hf Hf O Hf O O O O O Hf O Hf O O O Tl Tl Tl Tl Tl Tl Tl O Tl O O O", "tags": "110100111011100001001011010000100110001000000011011111000101111100111011111111111121212121222112112221222221222212122122121212212121112121111222111111111111", "positions_angstrom": [[5.504, 3.128, 12.089], [5.688, 7.506, 9.378], [6.332, 1.3, 5.073], [0.44, 6.267, 11.906], [5.314, 8.679, 8.281], [4.929, 1.329, 5.927], [4.914, 1.801, 11.344], [8.002, 3.713, 10.473], [1.189, 10.372, 12.307], [9.841, 3.925, 6.8], [6.492, 3.908, 11.01], [8.886, 0.945, 11.741], [9.009, 4.814, 11.119], [1.359, 10.039, 5.32], [8.41, 9.022, 7.267], [3.289, 8.158, 5.5], [5.456, 6.79, 6.297], [10.078, 4.369, 13.641], [3.045, 9.826, 7.513], [9.927, 9.384, 6.838], [4.427, 6.583, 9.888], [8.284, 3.799, 7.262], [2.779, 2.415, 10.007], [10.461, 0.651, 11.569], [10.483, 0.13, 5.965], [10.363, 7.763, 12.111], [7.74, 1.018, 5.848], [6.879, 6.454, 6.991], [4.402, 2.863, 6.007], [0.426, 1.409, 6.835], [1.024, 10.432, 13.903], [3.821, 6.833, 6.279], [3.861, 0.31, 5.237], [5.969, 10.34, 13.805], [6.428, 2.482, 13.246], [8.003, 7.577, 6.662], [0.567, 2.962, 7.227], [3.082, 6.84, 7.758], [1.59, 3.499, 9.996], [7.867, 2.301, 6.834], [8.279, 9.181, 8.859], [9.19, 0.723, 5.094], [6.716, 6.516, 8.61], [3.444, 5.372, 5.653], [4.472, 10.071, 8.286], [1.948, 3.514, 6.652], [8.477, 0.946, 13.3], [4.066, 10.5, 9.774], [2.856, 9.693, 5.883], [9.746, 8.088, 13.557], [8.541, 2.254, 10.879], [3.39, 5.75, 8.927], [6.526, 8.145, 10.6], [6.982, 1.137, 13.948], [8.104, 3.951, 8.854], [0.556, 2.949, 8.845], [3.469, 4.04, 6.602], [2.589, 0.547, 11.858], [7.447, 10.14, 6.629], [0.208, 5.384, 18.787], [4.963, 10.047, 15.107], [1.08, 8.81, 11.794], [10.323, 4.74, 12.151], [0.854, 3.684, 11.404], [3.98, 4.497, 8.108], [5.157, 0.792, 7.461], [2.114, 5.069, 9.669], [7.945, 10.269, 11.152], [3.57, 1.199, 10.748], [7.414, 4.981, 6.566], [7.983, 8.87, 10.42], [9.18, 7.924, 10.968], [4.018, 1.88, 19.706], [4.771, 6.389, 15.713], [5.962, 9.2, 18.409], [4.341, 4.052, 12.642], [7.511, 7.995, 17.917], [5.251, 5.763, 18.805], [5.896, 2.611, 20.284], [9.492, 8.084, 20.219], [1.435, 7.47, 15.372], [9.356, 2.695, 20.274], [2.36, 9.755, 23.918], [3.933, 3.169, 18.099], [2.358, 3.071, 22.393], [0.239, 8.984, 15.046], [5.857, 8.32, 22.398], [4.673, 4.912, 17.149], [4.108, 6.917, 21.912], [5.074, 0.658, 18.429], [9.359, 9.752, 23.923], [7.607, 9.439, 22.105], [2.357, 1.695, 23.865], [5.569, 3.645, 15.976], [4.376, 0.993, 15.561], [4.11, 0.406, 23.49], [3.262, 7.521, 16.211], [7.67, 1.717, 19.724], [2.358, 6.946, 23.868], [0.608, 9.439, 22.102], [0.611, 6.918, 21.911], [5.62, 8.315, 20.208], [0.608, 4.189, 22.1], [5.858, 3.072, 22.393], [7.609, 0.405, 23.491], [2.356, 4.504, 23.919], [7.606, 6.919, 21.912], [2.318, 3.055, 20.26], [4.107, 1.668, 21.909], [7.608, 5.655, 23.491], [0.61, 1.667, 21.907], [9.358, 3.071, 22.392], [7.404, 2.46, 17.935], [5.859, 4.5, 23.922], [2.375, 8.22, 20.303], [4.108, 5.655, 23.493], [7.609, 1.667, 21.908], [4.03, 7.06, 19.812], [0.609, 5.655, 23.49], [9.358, 6.942, 23.865], [0.653, 1.656, 19.75], [4.108, 4.189, 22.104], [2.428, 0.603, 19.52], [9.358, 8.321, 22.396], [9.978, 0.375, 18.869], [4.111, 9.442, 22.101], [9.358, 1.691, 23.861], [9.41, 9.49, 16.337], [2.359, 8.322, 22.395], [0.75, 7.065, 19.758], [0.609, 0.406, 23.489], [2.508, 5.738, 19.868], [9.197, 9.075, 18.416], [2.712, 5.468, 17.04], [5.858, 9.749, 23.927], [5.878, 9.493, 16.338], [9.359, 4.502, 23.92], [0.51, 8.16, 18.106], [5.803, 1.917, 16.832], [7.505, 10.282, 19.183], [1.862, 4.338, 18.576], [5.859, 1.689, 23.86], [7.609, 4.189, 22.102], [5.855, 6.94, 23.868], [10.183, 5.438, 15.802], [7.786, 5.695, 19.562], [10.117, 6.314, 8.98], [9.576, 1.933, 16.259], [2.072, 10.206, 17.474], [7.251, 7.519, 15.475], [4.244, 6.423, 12.911], [3.998, 8.162, 17.99], [2.906, 2.833, 14.464], [7.204, 1.358, 15.508], [3.82, 8.935, 14.858], [0.879, 2.677, 18.06]]}, "structure_after_r2SCAN": {"cell_angstrom": [10.5, 10.5, 29.0], "elements": "Si Si O O O Si O Si Si O O Si O O Si O O O O O O Si O O Si Si Si Si O O O Si O O O O Si O Si O O O O O Si O O O Si O O Si O Si O O Si O O O Si O Si O O O O O Si O Si O Hf O Hf O O O O O O O O O Hf Hf Hf Hf O O O O O O O Hf Hf Hf O O O O O Hf Hf O O O O Hf O Hf O O O Hf O Hf Hf O Hf O O Hf O O O O Hf Hf Hf O Hf O O O O O Hf O Hf O O O Tl Tl Tl Tl Tl Tl Tl O Tl O O O", "tags": "110100111011100001001011010000100110001000000011011111000101111100111011111111111121212121222112112221222221222212122122121212212121112121111222111111111111", "positions_angstrom": [[5.528, 3.242, 12.098], [5.699, 7.512, 9.394], [6.332, 1.3, 5.073], [0.428, 6.362, 11.856], [5.314, 8.679, 8.281], [4.929, 1.329, 5.927], [4.915, 1.9, 11.389], [7.996, 3.777, 10.477], [1.201, 10.463, 12.301], [9.841, 3.925, 6.8], [6.477, 3.995, 10.957], [8.899, 1.024, 11.76], [9.002, 4.904, 11.087], [1.359, 10.039, 5.32], [8.41, 9.022, 7.267], [3.289, 8.158, 5.5], [5.456, 6.79, 6.297], [10.04, 4.538, 13.641], [3.045, 9.826, 7.513], [9.927, 9.384, 6.838], [4.436, 6.592, 9.886], [8.284, 3.799, 7.262], [2.786, 2.47, 10.013], [10.464, 0.711, 11.54], [10.483, 0.13, 5.965], [10.393, 7.864, 12.168], [7.74, 1.018, 5.848], [6.879, 6.454, 6.991], [4.402, 2.863, 6.007], [0.426, 1.409, 6.835], [1.052, 10.584, 13.888], [3.821, 6.833, 6.279], [3.861, 0.31, 5.237], [6.067, 10.612, 13.948], [6.549, 2.672, 13.208], [8.003, 7.577, 6.662], [0.567, 2.962, 7.227], [3.082, 6.84, 7.758], [1.574, 3.526, 10.007], [7.867, 2.301, 6.834], [8.279, 9.181, 8.859], [9.19, 0.723, 5.094], [6.716, 6.516, 8.61], [3.444, 5.372, 5.653], [4.472, 10.071, 8.286], [1.948, 3.514, 6.652], [8.538, 1.053, 13.325], [4.111, 10.582, 9.758], [2.856, 9.693, 5.883], [9.85, 8.178, 13.64], [8.55, 2.337, 10.907], [3.399, 5.757, 8.938], [6.543, 8.187, 10.591], [7.093, 1.391, 14.03], [8.104, 3.951, 8.854], [0.556, 2.949, 8.845], [3.469, 4.04, 6.602], [2.605, 0.59, 11.818], [7.447, 10.14, 6.629], [0.316, 5.851, 18.946], [5.072, 10.396, 15.267], [1.099, 8.896, 11.8], [10.31, 4.839, 12.146], [0.821, 3.761, 11.395], [3.98, 4.497, 8.108], [5.157, 0.792, 7.461], [2.098, 5.086, 9.635], [7.936, 10.371, 11.134], [3.603, 1.267, 10.758], [7.414, 4.981, 6.566], [7.986, 8.951, 10.444], [9.18, 8.039, 11.043], [4.131, 2.321, 19.859], [4.856, 6.738, 15.84], [6.097, 9.667, 18.598], [4.421, 4.207, 12.69], [7.633, 8.434, 18.125], [5.366, 6.198, 18.95], [6.003, 3.102, 20.423], [9.617, 8.557, 20.362], [1.537, 7.788, 15.531], [9.459, 3.097, 20.399], [2.475, 10.224, 24.071], [4.085, 3.569, 18.225], [2.473, 3.54, 22.546], [0.294, 9.206, 15.111], [5.972, 8.789, 22.551], [4.799, 5.294, 17.323], [4.223, 7.386, 22.065], [5.246, 1.112, 18.597], [9.475, 10.22, 24.076], [7.723, 9.908, 22.259], [2.472, 2.164, 24.018], [5.693, 4.057, 16.084], [4.516, 1.372, 15.666], [4.225, 0.875, 23.643], [3.356, 7.882, 16.378], [7.743, 2.19, 19.879], [2.474, 7.414, 24.021], [0.724, 9.908, 22.256], [0.726, 7.387, 22.064], [5.728, 8.782, 20.359], [0.723, 4.658, 22.253], [5.973, 3.541, 22.546], [7.724, 0.874, 23.644], [2.471, 4.973, 24.072], [7.722, 7.388, 22.065], [2.429, 3.504, 20.396], [4.222, 2.137, 22.062], [7.724, 6.124, 23.644], [0.726, 2.136, 22.06], [9.474, 3.54, 22.545], [7.546, 2.848, 18.031], [5.975, 4.969, 24.075], [2.505, 8.68, 20.444], [4.223, 6.124, 23.646], [7.725, 2.136, 22.061], [4.145, 7.516, 19.97], [0.724, 6.124, 23.643], [9.474, 7.411, 24.018], [0.772, 2.104, 19.89], [4.224, 4.658, 22.258], [2.554, 1.053, 19.643], [9.474, 8.79, 22.55], [10.215, 0.798, 18.869], [4.227, 9.91, 22.254], [9.474, 2.16, 24.014], [9.489, 9.744, 16.415], [2.475, 8.79, 22.548], [0.88, 7.524, 19.934], [0.724, 0.875, 23.642], [2.628, 6.191, 20.031], [9.346, 9.51, 18.571], [2.846, 5.868, 17.202], [5.973, 10.218, 24.08], [6.026, 9.92, 16.503], [9.474, 4.971, 24.073], [0.66, 8.596, 18.261], [5.951, 2.322, 16.936], [7.687, 10.747, 19.322], [1.953, 4.81, 18.747], [5.975, 2.158, 24.013], [7.724, 4.658, 22.256], [5.971, 7.409, 24.021], [10.282, 5.614, 15.84], [7.926, 6.175, 19.748], [10.131, 6.396, 9.116], [9.73, 2.223, 16.478], [2.128, 10.594, 17.633], [7.468, 7.981, 15.79], [5.388, 6.452, 13.373], [4.118, 8.587, 18.119], [3.097, 3.226, 14.65], [7.327, 1.759, 15.559], [3.94, 9.28, 15.028], [0.973, 3.158, 18.215]]}, "run_times": ["melt and quench of 2 cells with the learned potential PET-MAD, 64 runs (156 atoms): 1,839 to 5,260 s each on 4 vCPUs (AMD EPYC, Intel Xeon).", "r²SCAN relaxation, 122 runs (156 atoms): 89 to 1,435 s each on 16 vCPUs (AMD EPYC, Intel Xeon).", "HSE06 single point, 4 runs (156 atoms): 441 to 870 s each on 16 vCPUs (AMD EPYC, Intel Xeon)."]}